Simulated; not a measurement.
{"formula": "Mn2Ge", "space_group": "P-62m", "property": "plasma frequency and Fermi velocity", "method": {"name": "r²SCAN", "program": "The DFT code and BoltzTraP2 26.3.1", "known_error": "In our tests on 28 metals, its plasma frequencies missed the measured ones by 13% in the median and were mostly too high, most of all in the magnets Fe and FeSn, at 1.7 and 2.6 times the measured."}, "notes": ["BoltzTraP2 interpolated the bands from 336 irreducible k-points. The sums over the Fermi surface are at 300 K, without spin–orbit coupling. The plasma frequency is Drude's, unscreened. All electrons are taken to have one mean free path λ, which isn't calculated. Correlations that make electrons heavier are left out.", "These are the figures of the magnetic order that is given, and can change much with that order.", "The remaining notes are on the crystal's structure and ground state.", "r²SCAN can give a metal moments that are too large, or that the real one lacks, and can choose the wrong order.", "r²SCAN's large moments on Mn made several metals' volumes over 5% too large in our tests."], "values": {"plasma_frequency_eV": 3.38, "rms_fermi_velocity_1e5_m_per_s": 3.75, "resistivity_times_mean_free_path_1e-16_ohm_m2": 19.1, "lowest_plasma_frequency_eV": 3.11, "highest_plasma_frequency_eV": 3.87, "resistivity_times_mean_free_path_along_best_axis_1e-16_ohm_m2": 11.4, "resistivity_times_mean_free_path_along_worst_axis_1e-16_ohm_m2": 28.9, "spin_polarisation_of_current_percent": 31}, "structure": {"cell": {"a": 6.586, "c": 3.379}, "sites": [["Mn", "3f", 0.3984, 0, 0], ["Mn", "3g", 0.7377, 0, 0.5], ["Ge", "1a", 0, 0, 0], ["Ge", "2d", "1/3", "2/3", 0.5]], "relaxed_in": "r²SCAN", "starting_structure": "a calculated one from the Open Quantum Materials Database"}, "ground_state": {"method": "r²SCAN", "program": "dft", "energy_above_hull_meV_per_atom": 4, "magnetic_order": "ferromagnetic"}, "notes_on_the_results": {"notes": ["The plasma frequency is 3.11 eV in the ab plane and 3.87 along c, with a root mean square of 3.38.", "The resistivity times λ is 28.9 × 10⁻¹⁶ Ω m² in the ab plane and 11.4 along c, with a harmonic mean of 19.1.", "The mean plasma frequency is 2.74 eV for the majority spin and 1.98 eV for the minority spin, which add in squares. In these sums the two spins have 0.08 and 0.36 states per eV and atom, with root-mean-square velocities of 7.05 and 2.44 × 10⁵ m/s. With one relaxation time, the current's spin polarisation is 31%, in favour of the majority spin."]}, "run_times": {"this_property": ["r²SCAN single point with band energies, 5 runs (9 atoms, 960 k-points, spin-polarised): from 19 s (bands at 64 k-points) to 43 s (bands at 320 k-points) on 16 vCPUs (AMD EPYC), summing to 2.8 min.", "BoltzTraP2, band interpolation and Boltzmann transport, 3 runs (9 atoms, 12 bands): from 9 s (140 irreducible k-points) to 12 s (336 irreducible k-points) on 4 vCPUs (AMD EPYC), summing to 32 s.", "Together these used 47 vCPU-minutes."]}}